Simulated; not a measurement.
{"formula": "Mg2Rh3Ga5", "space_group": "C2/c", "property": "relaxed structure and formation energy", "method": {"name": "r²SCAN", "program": "dft", "known_error": "On alloys and other crystals with few anions or none in our tests, it missed measured formation enthalpies by 0.05 eV per atom and volumes by 1.5% on average. Its competing phases and elements may have used any of our builds. Put on one zero, their energies agreed within 0.13 meV per atom in nine of ten, but about one magnetic run in fifty ended in another state."}, "notes": ["A learned potential took the relaxation's first steps, and DFT finished it. No distortion of lower symmetry was looked for, except any that an order of spins or orbitals brings, so the crystal may be unstable against one.", "The hull is built from a list of measured and predicted phases of these elements, in the same method. Most of those were relaxed by a learned potential and then loosely by DFT, which in a few left the potential's cell as it was.", "In our tests the cohesive energies of 22 transition metals missed by 0.4 eV per atom on average, and a compound carries its elements' errors in proportion.", "The states at the Fermi level are averaged over about 0.1 eV.", "A label such as Rh1 counts that element's sites, in the structure's order.", "The formation energy is relative to hcp Mg, fcc Rh and α-Ga.", "Our list of phases has no other structure of this formula, so none was compared."], "values": {"formation_energy_eV_per_atom": -0.519, "energy_above_hull_meV_per_atom": 90, "cohesive_energy_eV_per_atom": 3.91, "band_gap_eV": 0.0, "states_at_fermi_level_per_eV_per_atom": 0.36, "unenhanced_sommerfeld_coefficient_mJ_per_K2_per_mol_of_atoms": 0.84, "density_g_per_cm3": 7.43, "volume_Å3_per_atom": 15.77, "magnetic_order": "none", "dimensions_of_bonding": 3, "is_polar": false, "nearest_neighbours_Å": {"Rh–Ga": 2.44, "Mg–Rh": 2.75}, "neighbours": {"Mg": "4 Rh at 2.75 to 3.09 Å, 8 Ga at 2.77 to 3.22 Å and 2 Mg at 3.11 and 3.28 Å", "Rh1": "8 Ga at 2.52 to 2.68 Å and 2 Rh at 2.75 Å", "Rh2": "6 Ga at 2.44 to 2.73 Å and 4 Mg at 2.75 to 3.09 Å", "Ga1": "4 Rh (2 at 2.67 and 2 at 2.69 Å), 4 Ga (2 at 2.73 and 2 at 2.76 Å) and 4 Mg (2 at 3.09 and 2 at 3.22 Å)", "Ga2": "4 Rh at 2.46 to 2.61 Å, 2 Ga at 2.59 and 2.78 Å and 4 Mg at 2.77 to 3.22 Å", "Ga3": "4 Rh at 2.44 to 2.73 Å, 5 Ga at 2.59 to 2.92 Å and 2 Mg at 2.86 and 3.06 Å"}, "lowest_mixture_of_other_formulas": [{"formula": "MgRhGa2", "space_group": "P2_1/c", "share_of_atoms": 0.75, "formation_energy_eV_per_atom": -0.572, "structure_is_by_analogy": true}, {"formula": "MgRh6Ga5", "space_group": "Immm", "share_of_atoms": 0.15, "formation_energy_eV_per_atom": -0.773, "structure_is_from": "Alexandria"}, {"formula": "Rh3Ga5", "space_group": "P-1", "share_of_atoms": 0.1, "formation_energy_eV_per_atom": -0.633, "structure_is_from": "the Materials Project"}], "energy_above_that_mixture_meV_per_atom": 90}, "structure": {"cell": {"a": 9.913, "b": 12.021, "c": 5.454, "beta": 103.91}, "sites": [["Mg", "8f", 0.1124, 0.2188, 0.0729], ["Rh", "4e", 0, 0.4847, 0.25], ["Rh", "8f", 0.1572, 0.1451, 0.5694], ["Ga", "4e", 0, 0.0011, 0.25], ["Ga", "8f", 0.1236, 0.3469, 0.5962], ["Ga", "8f", 0.2213, 0.4561, 0.0546]], "relaxed_in": "r²SCAN", "before_relaxation": {"source": "a calculated one from the Alexandria database", "space_group": "C2/c", "cell": {"a": 9.821, "b": 12.248, "c": 5.462, "beta": 100.67}, "sites": [["Mg", "8f", 0.117, 0.2233, 0.0932], ["Rh", "4e", 0, 0.483, 0.25], ["Rh", "8f", 0.1486, 0.1445, 0.5878], ["Ga", "4e", 0, 0.0094, 0.25], ["Ga", "8f", 0.1221, 0.3469, 0.5874], ["Ga", "8f", 0.2235, 0.4558, 0.0414]]}}, "notes_on_the_results": {"notes": ["No lower state came from starting with parallel spins."]}, "run_times": {"relaxation_and_ground_state": ["The learned potential PET-MAD, first guess at the structure, which DFT may not use (20 atoms): 18 s on 4 vCPUs (AMD EPYC).", "r²SCAN single point (20 atoms, 30 k-points, spin-polarised): 32 s on 4 vCPUs (Intel Xeon).", "r²SCAN single point, 4 runs (20 atoms): from 9 s (120 k-points, light settings) to 26 s (288 k-points) on 16 vCPUs (Intel Xeon), summing to 78 s.", "r²SCAN relaxation (20 atoms, 144 k-points, 9 steps): 62 s on 16 vCPUs (Intel Xeon).", "r²SCAN single point with band energies (20 atoms, 144 k-points, bands at 230 k-points): 53 s on 16 vCPUs (Intel Xeon).", "Together these used 55 vCPU-minutes."]}}